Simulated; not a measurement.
{"formula": "KMnO4", "space_group": "Pnma", "property": "Seebeck coefficient against doping and temperature", "of": {"carriers": "holes"}, "method": {"name": "Boltzmann equation at a constant relaxation time, on r²SCAN's bands with spin–orbit coupling", "program": "The DFT code and BoltzTraP2 26.3.1", "known_error": "In our only tests with gaps over 1 eV in r²SCAN, on three oxides and TiCoSb, whose gaps reach 2.2 eV, it fell short of all 14 measured coefficients, typically by a third. Our checks add no k-points between the lines that a note describes, so a value can occasionally be off by several times what they show, above all where many bands cross near an edge, as in a supercell."}, "notes": ["Each mass is that of one parabolic band with as many holes and the same conductivity or Seebeck coefficient.", "The values without an axis are for grains of all orientations side by side.", "While one sign of carrier conducts, the coefficient depends on how the relaxation time changes with energy, and not on its length. The second set of values has scattering in proportion to the density of states, which in doped crystals missed measurements by more, nearly always falling short, and sometimes had the wrong sign.", "Doping only moves the Fermi level in the static crystal's bands, which is crude at 10²¹ per cm³. Phonon drag and polarons are left out, and whether the crystal can be so doped or so heated isn't calculated.", "The remaining notes are on the crystal's structure and ground state.", "The gap in r²SCAN is typically 20 to 30% too narrow, by our tests."], "caution": "Some of these results are doubtful; see the notes after them.", "structure": {"cell": {"a": 9.041, "b": 5.645, "c": 7.362}, "sites": [["K", "4c", 0.1817, 0.25, 0.1571], ["Mn", "4c", 0.0625, 0.25, 0.6925], ["O", "4c", 0.1869, 0.25, 0.5394], ["O", "4c", 0.4025, 0.25, 0.8973], ["O", "8d", 0.081, 0.0192, 0.8164]], "relaxed_in": "r²SCAN", "starting_structure": "a measured one from the Crystallography Open Database"}, "values": {"net_doping_per_cm3": [1e+18, 1e+19, 1e+20, 1e+21], "seebeck_coefficient_microvolt_per_K": {"300 K": [743, 545, 347, 154], "600 K": [822, 624, 426, 231], "900 K": [870, 672, 474, 277]}, "seebeck_coefficient_with_scattering_by_density_of_states_microvolt_per_K": {"300 K": [711, 513, 315, 122], "600 K": [783, 584, 386, 189], "900 K": [832, 634, 435, 238]}, "seebeck_coefficient_by_axis_microvolt_per_K": {"a": {"300 K": [751, 553, 355, 169], "600 K": [861, 663, 465, 273], "900 K": [912, 713, 515, 319]}, "b": {"300 K": [756, 558, 360, 163], "600 K": [820, 622, 423, 226], "900 K": [862, 664, 466, 268]}, "c": {"300 K": [704, 506, 308, 116], "600 K": [815, 616, 419, 230], "900 K": [880, 682, 484, 290]}}, "conductivity_over_relaxation_time_1e18_per_ohm_m_s": {"300 K": [0.0049, 0.049, 0.49, 4.2], "600 K": [0.0028, 0.028, 0.28, 2.5], "900 K": [0.0019, 0.019, 0.19, 1.8]}, "conductivity_over_relaxation_time_by_axis_1e18_per_ohm_m_s": {"a": {"300 K": [0.0009, 0.009, 0.089, 0.77], "600 K": [0.00062, 0.0062, 0.062, 0.59], "900 K": [0.00051, 0.0051, 0.051, 0.5]}, "b": {"300 K": [0.01, 0.1, 1.0, 9.4], "600 K": [0.0061, 0.061, 0.61, 5.6], "900 K": [0.004, 0.04, 0.4, 3.8]}, "c": {"300 K": [0.0036, 0.036, 0.35, 2.5], "600 K": [0.0016, 0.016, 0.16, 1.4], "900 K": [0.0011, 0.011, 0.11, 1.1]}}, "fermi_level_below_the_valence_band_top_eV": {"300 K": [-0.17, -0.11, -0.05, 0.02], "600 K": [-0.41, -0.29, -0.17, -0.04], "900 K": [-0.66, -0.48, -0.3, -0.12]}, "conductivity_mass_in_electron_masses": {"300 K": [5.7, 5.7, 5.8, 6.7], "600 K": [10, 10, 10, 11], "900 K": [15, 15, 15, 16]}, "seebeck_mass_in_electron_masses": {"300 K": [6.9, 6.9, 6.9, 6.3], "600 K": [6.4, 6.4, 6.4, 6.2], "900 K": [6.2, 6.2, 6.2, 6.1]}, "highest_power_factor_over_relaxation_time_1e10_W_per_m_K2_s": {"300 K": 10, "600 K": 14, "900 K": 14}, "doping_at_that_power_factor_per_cm3": {"300 K": 7e+20, "600 K": 1e+21, "900 K": 1e+21}, "seebeck_coefficient_at_that_power_factor_microvolt_per_K": {"300 K": 185, "600 K": 231, "900 K": 277}, "gap_of_these_bands_eV": 2.26}, "ground_state": {"method": "r²SCAN", "program": "dft", "energy_above_hull_meV_per_atom": 25, "magnetic_order": "none"}, "notes_on_the_results": {"notes": ["The holes are so heavy that they may hop rather than move in bands, which the calculation assumes.", "The bands have a gap of 2.26 eV, against a gap of 2.26 eV without spin–orbit coupling.", "Within 0.3 eV of their top, the valence bands have maxima at the zone-boundary point k = (0.5, 0, 0.5) (one valley, shared by 2 bands), at Γ (one valley, 0.10 eV lower), at the zone-boundary point k = (0.5, 0, 0) (one valley, 0.11 eV lower), at a point near k = (0, 0.19, 0.5) (2 valleys, 0.13 eV lower) and further off at other points. Here k is in the reciprocal axes of the conventional cell. Valleys with a barrier of under 15 meV between them count as one. Where two bands cross, the interpolation can make the crossing look like a valley.", "The sums count the calculated bands' states within 1.2 eV of the band edges, with BoltzTraP2's limit on the Fermi function's argument (fd._FD_XMAX) set to 60. For the second set, our script finds the mean squared velocity at each energy in bins of 0.005 meV, on up to eight randomly shifted k-meshes.", "BoltzTraP2 interpolated the bands from 261 k-points that symmetry leaves distinct, and misses further points near the edges by about 2 meV. The crystal's lattice planes lie up to 9.0 Å apart, so each k-point near a band edge was put on a line of 16 across the zone, at right angles to those planes. As a check, the sums were repeated with lines of half as many, and with a Fourier series that is smoother from one line to the next, each time with other random shifts. That changes the given tables of Seebeck coefficients and conductivities by 5% or less, with a coefficient's size taken as at least 86 μV/K and at most 500.", "The highest power factor is sought among the dopings of 10¹⁷ to 10²¹ per cm³ that give the coefficient the carriers' own sign, and leave the Fermi level within 0.5 eV of the gap. At 600 and 900 K it is still rising at one of those limits."]}, "run_times": {"this_property": ["r²SCAN+SOC single point with band energies, 2 runs (24 atoms, 24 k-points): 42 s (bands at 30 k-points) and 58 s (bands at 56 k-points) on 16 vCPUs (Intel Xeon).", "r²SCAN+SOC single point with band energies, 2 runs (24 atoms, 24 k-points): 55 s (bands at 106 k-points) and 2.4 min (bands at 107 k-points) on 16 vCPUs (Intel Xeon).", "BoltzTraP2, band interpolation and Boltzmann transport, 3 runs (24 atoms, 21 bands): from 27 s to 30 s (both of those: 261 irreducible k-points) on 4 vCPUs (AMD EPYC), summing to 86 s.", "BoltzTraP2, band interpolation and search for valleys (24 atoms, 21 bands, 54 irreducible k-points): 4 s on 4 vCPUs (Intel Xeon).", "Together these used 86 vCPU-minutes."]}}